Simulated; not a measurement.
{"material": "amorphous Si₇₅Ba₂₅ oxide", "family": "silicate glasses and oxynitrides", "design": {"base": "Si", "second": "Ba", "second_percent": 25, "third": null, "third_percent": 0, "fourth": null, "fourth_percent": 0, "nitrogen": 0}, "nominal_atomic_percent": {"Ba": 9.09, "O": 63.64, "Si": 27.27}, "method": "The learned potential PET-MAD-S 1.6 cooled 6 melts of about 99 atoms (starting temperature 3900 to 4500 K) at 85 to 98 K/ps, with its pressure corrected to DFT's, to 45% of their starting temperature, and then to 300 K in a few ps. r²SCAN+rVV10 then relaxed each glass's atoms and volume at 0 K. Springs kept the hot anions from pairing. So fast a quench leaves more disorder than a real glass has, and the composition may really crystallise or unmix. VASP then calculated the cells in r²SCAN+rVV10 at one k-point, without spin. A cell counts as relaxed if no force is over 0.15 eV/Å. A learned potential proposes how the ions follow a strain or a field, and directions in which it slides are pinned. That can leave one cell's modulus a fifth too high. The moduli are Voigt's averages, an upper bound. Neighbours are counted within 1.32 times the cation's usual distance to its three nearest anions, and their means are over the cations. The mean bond length averages each kind of bond's median. The formation energy is from the elements' crystals and molecules, whose runs had their own cutoff and k-meshes, with no correction. The electrons' responses are plain r²SCAN's. The spectrum is of independent electrons on a finer mesh, with the empty bands raised by HSE06's shift. Tauc's line is fitted where α is 30,000 to 200,000 per cm, and no gap is given where it ends well below the cells' lowest transitions. The index is at 633 nm, from ε∞ in a finite field, with that spectrum's dispersion.", "check_against_measurements": {"summary": "Against measurements on dense films and bulk glasses of oxides and oxynitrides, this method's mean error, and its root-mean-square error in a change, were: density 1% low and 5% (45 cases); Young's modulus 18% low and 21% (29 cases); index 1% high and 3% (34 cases); dielectric constant κ 3% low and 37% (76 cases); Tauc gap 13% low and 23% (31 cases, and 1 with no value). Over amorphous materials of all sorts, they were 1% high and 2% for 50 bond lengths, and 1% high and 13% for 53 coordination numbers. No formation energy or thermal conductivity was compared.", "properties": {"density": {"bar": "met", "least_change_taken_as_resolved": "12%"}, "Young's modulus": {"bar": "missed, with an error in a change of 21% (23% among films), against a bar of 11% and 64% for predicting no change", "least_change_taken_as_resolved": "26%"}, "refractive index": {"bar": "missed, with an error in a change of 4.1% among films, against a bar of 3.5% and 19% for predicting no change", "least_change_taken_as_resolved": "7%"}, "dielectric constant κ": {"bar": "missed, with an error in a change of 37% (45% among films), against a bar of 15% and 90% for predicting no change", "least_change_taken_as_resolved": "57%"}, "Tauc gap": {"bar": "missed, with an error in a change of 23%, against a bar of 9% and 39% for predicting no change", "least_change_taken_as_resolved": "26%"}, "mean bond length": {"bar": "missed, with an error in a change of 2.7% among films, against a bar of 2% and 22% for predicting no change", "least_change_taken_as_resolved": "4%"}, "mean coordination number": {"bar": "missed, with an error in a change of 13% (15% among films), against a bar of 10% and 69% for predicting no change", "least_change_taken_as_resolved": "17%"}}}, "density_g_per_cm3": {"mean": 3.282, "standard_error": 0.02, "cells": 6}, "youngs_modulus_gpa": {"mean": 60.118, "standard_error": 2.005, "cells": 6}, "refractive_index": {"mean": 1.583, "standard_error": 0.003, "cells": 4}, "static_dielectric_constant": {"mean": 7.074, "standard_error": 0.111, "cells": 4}, "tauc_gap_ev": {"mean": 6.308, "standard_error": 0.108, "cells": 4}, "mean_coordination": {"mean": 4.889, "standard_error": 0.031, "cells": 6}, "mean_bond_length_angstrom": {"mean": 2.098, "standard_error": 0.008, "cells": 6}, "formation_energy_ev_per_atom": {"mean": -3.087, "standard_error": 0.004, "cells": 6}, "reuss_lower_bound_on_youngs_modulus_gpa": 52.652, "neighbours": {"Ba": {"O": {"number": 7.537, "median_distance_angstrom": 2.845}}, "O": {"Ba": {"number": 1.077, "median_distance_angstrom": 2.845}, "Si": {"number": 1.717, "median_distance_angstrom": 1.629}}, "Si": {"O": {"number": 4.006, "median_distance_angstrom": 1.629}}}, "spectrum": {"note": "Near and below the gap it includes the defect states that so fast a quench leaves.", "photon_energy_ev": [5.3, 5.8, 6.3, 6.8, 7.3, 7.8, 8.3, 8.8, 9.3], "epsilon_2": [0.001, 0.009, 0.032, 0.1, 0.212, 0.41, 0.695, 1.151, 1.519]}, "notes_on_the_results": {"remarks": ["HSE06's highest filled and lowest empty levels at Γ, which may be a defect's, lie 5.87, 5.35, 5.08, 5.43 eV apart in the cells. It puts the six levels on each side of the gap 1.07 eV further apart, on average, than r²SCAN does.", "Tauc's line is fitted to the cells' mean r²SCAN spectrum of independent electrons, raised by that much, where α is 30,000 to 200,000 cm⁻¹. α first reaches 10,000 cm⁻¹ at 6.50 eV and 100,000 cm⁻¹ at 7.90 eV.", "The cells' own indices are 1.578, 1.589, 1.587, 1.579, and those cells' mean density is 3.302 g/cm³."]}, "run_times": ["melt and quench on the learned potential PET-MAD-S 1.6 (with VASP's single points, to correct its pressure), 6 runs (99 atoms): 4,988 to 10,899 s each on 4 vCPUs (AMD EPYC, Intel Xeon).", "r²SCAN+rVV10 relaxation in VASP, 6 runs (99 atoms): 509 to 932 s each on 16 vCPUs (AMD EPYC, Intel Xeon).", "r²SCAN response to a field in VASP, 4 runs (99 atoms): 1,117 to 1,963 s each on 16 vCPUs (AMD EPYC, Intel Xeon).", "r²SCAN response to a field in VASP (again, by damped steps, as the Born charges had missed their sum rule), 2 runs (99 atoms): 1,902 to 3,564 s each on 16 vCPUs (AMD EPYC).", "r²SCAN+rVV10 force constants in VASP, 4 runs (99 atoms): 403 to 579 s each on 16 vCPUs (AMD EPYC, Intel Xeon).", "r²SCAN+rVV10 elastic constants in VASP, 6 runs (99 atoms): 728 to 1,362 s each on 16 vCPUs (AMD EPYC, Intel Xeon).", "HSE06 levels in VASP, 4 runs (99 atoms): 156 to 357 s each on 16 vCPUs (AMD EPYC, Intel Xeon).", "r²SCAN optical spectrum in VASP, 4 runs (99 atoms): 549 to 1,049 s each on 16 vCPUs (AMD EPYC, Intel Xeon)."]}